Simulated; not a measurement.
{"material": "amorphous SiO₂/largely crystalline HfO₂ with an oxide layer of 75% Ra and 25% Dy", "family": "dipole layers between amorphous silica and largely crystalline hafnia", "design": {"dopant": "Ra", "codopant": "Dy", "share": 25}, "added_cations_1e14_per_cm2": {"Dy": 1.81, "Ra": 5.44}, "method": "Learned potentials made this structure. NEP89 quenched the two films, and PET-MAD relaxed them, and then, with every mass set to 25 u, melted the middle of the stack at 5000 K, held it at 3200 K for 4.5 ps, cooled it to 1400 K in 9 ps and then to 100 K, and relaxed it. r²SCAN in our DFT code at 500 eV (PAW, Γ point, dipole correction) then relaxed it for up to 12 steps, towards 0.12 eV/Å. Atoms tagged 0 stayed where the potentials put them, and those tagged 2 moved as one body. The undoped stacks' and crystalline oxides' values were calculated beforehand in our DFT code, with the same PAW files. A threshold shift is the vacuum step of a blank, which is the same stack with a layer of HfO₂, less this stack's. The learned potential is poor for open 4f shells, so it melted Y in place of Dy, and only the DFT relaxation tells the two apart. There Dy is trivalent, with its 4f electrons held in the core, so their levels are left out of the gap.", "check_against_measurements": "This method missed its check: for six elements, differences between mean shifts were 0.32 V off, where 0.25 was allowed and predicting no change gives 0.44. That supports a large change's direction, and not its size. The other quantities are unchecked. Measured with Dy alone, in other stacks: about −0.25 V from a 1 nm cap, of which an unknown share reached the interface (Van Elshocht et al., Journal of Vacuum Science and Technology B 27, 209, 2009). No measured shift was compared for Ra.", "limits": "There is no silicon channel, gate metal or fixed charge, and the layer was put at the interface by hand. The potentials have no explicit long-range electrostatics. PET-MAD's energies favour large dipoles more than r²SCAN's do, so it probably exaggerates differences between layers. The slab's free faces can set its gap. The melt's height is fixed by an assumed volume for each oxide, which the added thickness mostly repeats.", "note": "This is one small glass. Its step scatters from glass to glass by 0.6 to 1.2 V, depending on the layer, so only the mean of many is a prediction. A state's shares are as our DFT code divides it among the atoms, and another division would give other shares.", "caution": "Some of these results are doubtful; see the notes after them.", "zero_of_the_shifts": "The blank only adds HfO₂ to HfO₂, which should shift nothing, yet its vacuum step lies 0.26 ± 0.05 V from that of the stack with no layer, for an unknown cause. So the zero of these shifts is unsure by about that much, and those from the blank were mostly more negative than the measured ones.", "threshold_shift_of_all_cells_V": {"mean": -1.025, "standard_error": 0.08, "cells": 124, "mean_from_the_stack_with_no_layer": -0.768}, "r2SCAN": {"vacuum_step_hafnia_less_silica_eV": -0.275, "slab_gap_eV": 4.045, "highest_filled_state_shares": {"O": 0.95, "Si": 0.0, "Hf": 0.03, "Ra": 0.01, "Dy": 0.0}, "lowest_empty_state_shares": {"O": 0.65, "Si": 0.13, "Hf": 0.12, "Ra": 0.09, "Dy": 0.01}, "threshold_shift_V": -1.547, "largest_force_left_eV_per_angstrom": 0.058, "dopants": {"Dy": {"effective_coordination_number": 4.74, "oxygen_bond_angstrom": 2.243, "share_of_its_oxygens_on_Si": 0.55, "share_of_its_oxygens_on_Hf": 0.64}, "Ra": {"effective_coordination_number": 6.47, "oxygen_bond_angstrom": 2.859, "share_of_its_oxygens_on_Si": 0.29, "share_of_its_oxygens_on_Hf": 0.8}}, "Si_O_Si_bridges": 42, "oxygens_on_one_Si": 11, "O_O_bonds": 0}, "structure_from_the_learned_potentials": {"cell_angstrom": [10.5, 10.5, 30.0], "elements": "O O Si O O O O O O Si Si Si Si O O Si O Si O O O Si Si O O Si O O Si O O O O Si O Si Si O O Si O O O O O O O O Si O O O Si O O O O Si Si Si Si O Si Si O O O O O Si O O Hf O O Hf O Hf Hf O O O Hf Hf O O Hf O Hf O Hf O O O Hf O Hf O O O O O Hf O O O O O O O O O O O O O O O O Hf O O Hf Hf O O O Hf O O Hf Hf O O O Hf O O Hf Hf O Hf Hf Hf O Ra O Dy O O Dy O Ra O Ra O Ra O Ra O Ra", "tags": "11001001010010001110111011101010100111100110100101100101011000010011101021212121212121112222221211111221222211121111211111121122221122221221212211111111111111111", "positions_angstrom": [[7.382, 5.454, 12.175], [4.259, 8.753, 9.94], [0.344, 5.976, 6.225], [9.718, 9.804, 5.414], [9.76, 5.148, 13.082], [4.152, 6.838, 7.912], [7.251, 0.693, 5.298], [7.394, 5.344, 9.047], [0.529, 8.757, 7.532], [5.063, 10.19, 10.547], [0.458, 9.596, 8.904], [3.5, 6.407, 6.485], [5.824, 5.864, 11.839], [6.832, 5.11, 6.775], [0.654, 3.058, 7.956], [5.507, 4.121, 6.643], [6.482, 10.324, 9.782], [6.501, 8.674, 12.393], [8.55, 3.602, 14.933], [6.113, 8.684, 7.917], [9.627, 2.103, 9.986], [6.203, 4.21, 9.402], [9.426, 3.606, 13.589], [4.323, 5.068, 6.028], [10.386, 9.38, 12.17], [9.35, 8.719, 11.174], [2.498, 0.498, 12.421], [5.189, 3.599, 8.151], [0.565, 2.075, 9.244], [5.562, 2.706, 5.771], [6.007, 7.455, 11.45], [8.28, 10.356, 7.501], [4.035, 0.879, 10.323], [6.818, 10.139, 8.184], [4.544, 0.043, 5.381], [0.895, 1.758, 14.894], [2.921, 1.602, 11.312], [5.398, 9.903, 12.116], [9.562, 9.21, 9.662], [5.759, 1.071, 5.935], [3.595, 9.379, 7.532], [5.33, 4.972, 10.542], [7.123, 3.041, 10.128], [9.48, 6.137, 7.154], [9.342, 4.587, 10.6], [8.721, 3.647, 7.505], [3.735, 7.748, 5.523], [1.674, 9.142, 9.88], [0.486, 8.895, 5.898], [9.388, 7.099, 11.275], [8.71, 2.834, 12.343], [1.92, 6.02, 6.702], [4.563, 8.34, 8.336], [7.933, 9.209, 11.81], [1.916, 9.595, 5.453], [3.659, 2.713, 12.2], [0.292, 7.362, 5.328], [2.628, 8.033, 10.584], [8.638, 3.109, 10.74], [8.717, 0.44, 6.03], [3.476, 9.358, 5.904], [0.119, 4.393, 5.746], [10.071, 3.192, 6.74], [8.929, 5.653, 11.757], [9.642, 1.796, 6.028], [0.574, 0.648, 8.528], [2.515, 6.537, 10.199], [1.758, 2.246, 10.341], [4.805, 5.736, 13.042], [8.234, 5.179, 7.642], [0.42, 3.025, 13.942], [5.866, 0.78, 7.531], [6.628, 6.007, 23.176], [6.618, 8.123, 17.573], [4.88, 7.12, 22.885], [6.615, 6.79, 19.079], [6.627, 4.634, 24.648], [3.463, 7.087, 19.183], [1.381, 3.343, 24.276], [3.151, 5.933, 21.012], [3.13, 4.634, 24.646], [7.772, 2.954, 19.946], [8.38, 8.593, 24.272], [1.57, 9.396, 13.377], [1.382, 9.848, 22.689], [0.815, 0.968, 18.783], [7.183, 2.092, 15.364], [0.352, 0.367, 14.312], [3.128, 6.007, 23.173], [3.129, 9.884, 24.648], [10.129, 0.76, 23.172], [10.129, 4.636, 24.648], [3.13, 2.193, 24.702], [6.63, 7.443, 24.7], [1.316, 1.845, 20.426], [1.381, 4.598, 22.692], [8.602, 4.708, 20.526], [5.349, 8.008, 20.099], [8.39, 5.745, 18.811], [5.632, 0.346, 15.898], [2.772, 9.041, 14.975], [8.378, 4.598, 22.693], [8.38, 3.343, 24.275], [10.155, 5.993, 21.068], [10.13, 2.195, 24.7], [3.128, 7.443, 24.698], [4.88, 1.872, 22.885], [10.13, 7.446, 24.7], [7.742, 0.871, 14.034], [7.846, 1.515, 17.203], [1.428, 5.952, 15.872], [8.378, 9.848, 22.688], [10.113, 0.804, 21.108], [2.963, 8.91, 19.904], [6.844, 5.722, 20.935], [5.498, 2.913, 14.826], [8.379, 7.123, 22.884], [2.416, 3.397, 19.746], [8.543, 10.282, 18.981], [6.778, 10.142, 17.355], [5.322, 0.076, 18.77], [6.454, 0.625, 21.082], [1.488, 7.852, 16.11], [6.629, 0.757, 23.175], [10.429, 3.487, 20.381], [1.548, 6.267, 18.982], [10.129, 9.886, 24.641], [1.38, 8.593, 24.272], [4.879, 9.845, 22.691], [1.381, 1.875, 22.885], [8.239, 1.119, 20.423], [9.811, 0.308, 17.385], [4.88, 4.596, 22.69], [6.63, 2.193, 24.701], [6.63, 9.884, 24.647], [4.88, 8.591, 24.274], [3.138, 0.882, 20.978], [8.379, 1.874, 22.884], [3.129, 0.758, 23.176], [1.418, 4.995, 20.513], [1.379, 7.123, 22.883], [4.676, 9.857, 20.529], [10.128, 6.008, 23.176], [4.88, 3.342, 24.274], [0.295, 8.215, 14.504], [10.304, 4.543, 17.055], [0.15, 1.887, 16.339], [4.317, 1.437, 13.979], [5.026, 5.8, 18.535], [2.495, 1.789, 15.096], [8.881, 9.562, 14.143], [8.557, 9.688, 16.279], [0.293, 8.595, 20.266], [0.557, 9.2, 17.358], [5.028, 3.455, 20.282], [6.79, 8.383, 13.925], [5.062, 6.971, 15.412], [3.236, 7.824, 17.33], [3.089, 0.204, 17.329], [2.702, 8.219, 12.172], [2.328, 5.086, 12.363]]}, "structure_after_r2SCAN": {"cell_angstrom": [10.5, 10.5, 30.0], "elements": "O O Si O O O O O O Si Si Si Si O O Si O Si O O O Si Si O O Si O O Si O O O O Si O Si Si O O Si O O O O O O O O Si O O O Si O O O O Si Si Si Si O Si Si O O O O O Si O O Hf O O Hf O Hf Hf O O O Hf Hf O O Hf O Hf O Hf O O O Hf O Hf O O O O O Hf O O O O O O O O O O O O O O O O Hf O O Hf Hf O O O Hf O O Hf Hf O O O Hf O O Hf Hf O Hf Hf Hf O Ra O Dy O O Dy O Ra O Ra O Ra O Ra O Ra", "tags": "11001001010010001110111011101010100111100110100101100101011000010011101021212121212121112222221211111221222211121111211111121122221122221221212211111111111111111", "positions_angstrom": [[7.42, 5.48, 12.155], [4.267, 8.755, 9.933], [0.344, 5.976, 6.225], [9.718, 9.804, 5.414], [9.833, 5.225, 13.008], [4.152, 6.838, 7.912], [7.251, 0.693, 5.298], [7.385, 5.364, 9.031], [0.529, 8.757, 7.532], [5.058, 10.191, 10.541], [0.458, 9.596, 8.904], [3.5, 6.407, 6.485], [5.859, 5.912, 11.884], [6.832, 5.11, 6.775], [0.654, 3.058, 7.956], [5.507, 4.121, 6.643], [6.479, 10.335, 9.77], [6.522, 8.727, 12.422], [8.605, 3.73, 14.906], [6.113, 8.684, 7.917], [9.623, 2.122, 9.969], [6.194, 4.24, 9.43], [9.494, 3.706, 13.574], [4.323, 5.068, 6.028], [10.392, 9.38, 12.203], [9.344, 8.771, 11.194], [2.499, 0.53, 12.395], [5.189, 3.599, 8.151], [0.569, 2.075, 9.25], [5.562, 2.706, 5.771], [6.045, 7.501, 11.477], [8.28, 10.356, 7.501], [4.03, 0.875, 10.291], [6.818, 10.139, 8.184], [4.544, 0.043, 5.381], [0.96, 1.871, 14.875], [2.944, 1.624, 11.298], [5.398, 9.936, 12.112], [9.566, 9.257, 9.673], [5.759, 1.071, 5.935], [3.595, 9.379, 7.532], [5.349, 5.029, 10.571], [7.131, 3.074, 10.142], [9.48, 6.137, 7.154], [9.343, 4.627, 10.538], [8.721, 3.647, 7.505], [3.735, 7.748, 5.523], [1.684, 9.155, 9.86], [0.486, 8.895, 5.898], [9.358, 7.152, 11.214], [8.79, 2.901, 12.338], [1.92, 6.02, 6.702], [4.563, 8.34, 8.336], [7.935, 9.284, 11.814], [1.916, 9.595, 5.453], [3.71, 2.725, 12.169], [0.292, 7.362, 5.328], [2.586, 8.031, 10.606], [8.657, 3.149, 10.737], [8.717, 0.44, 6.03], [3.476, 9.358, 5.904], [0.119, 4.393, 5.746], [10.071, 3.192, 6.74], [8.952, 5.696, 11.707], [9.642, 1.796, 6.028], [0.574, 0.648, 8.528], [2.498, 6.546, 10.191], [1.762, 2.257, 10.337], [4.878, 5.819, 13.113], [8.234, 5.179, 7.642], [0.496, 3.152, 13.933], [5.866, 0.78, 7.531], [6.595, 6.37, 23.276], [6.628, 8.399, 17.666], [4.846, 7.483, 22.985], [6.583, 7.086, 19.195], [6.594, 4.996, 24.748], [3.452, 7.439, 19.286], [1.348, 3.706, 24.376], [3.111, 6.295, 21.119], [3.097, 4.997, 24.747], [7.73, 3.257, 20.086], [8.346, 8.956, 24.372], [1.572, 9.476, 13.423], [1.349, 10.211, 22.79], [0.815, 1.25, 18.878], [7.212, 2.219, 15.323], [0.366, 0.509, 14.266], [3.095, 6.37, 23.274], [3.096, 10.246, 24.748], [10.096, 1.123, 23.272], [10.096, 4.999, 24.749], [3.096, 2.556, 24.803], [6.596, 7.806, 24.801], [1.299, 2.182, 20.488], [1.348, 4.96, 22.792], [8.577, 5.029, 20.607], [5.357, 8.367, 20.197], [8.313, 5.966, 18.866], [5.696, 0.561, 15.952], [2.803, 9.115, 14.979], [8.344, 4.961, 22.794], [8.346, 3.706, 24.376], [10.111, 6.347, 21.166], [10.096, 2.558, 24.8], [3.095, 7.805, 24.799], [4.846, 2.234, 22.986], [10.096, 7.809, 24.8], [7.757, 0.979, 14.012], [7.938, 1.752, 17.183], [1.503, 6.145, 15.981], [8.344, 10.21, 22.788], [10.084, 1.186, 21.21], [2.971, 9.281, 19.956], [6.835, 6.08, 21.05], [5.544, 3.016, 14.72], [8.346, 7.485, 22.985], [2.377, 3.752, 19.848], [8.539, 10.604, 19.061], [6.808, 10.403, 17.453], [5.352, 0.395, 18.848], [6.427, 0.961, 21.192], [1.518, 8.042, 16.219], [6.596, 1.12, 23.276], [10.392, 3.854, 20.394], [1.532, 6.639, 19.074], [10.095, 10.249, 24.742], [1.347, 8.956, 24.372], [4.846, 10.208, 22.791], [1.348, 2.237, 22.985], [8.207, 1.428, 20.516], [9.847, 0.532, 17.444], [4.847, 4.958, 22.79], [6.597, 2.556, 24.802], [6.597, 10.247, 24.747], [4.847, 8.954, 24.375], [3.118, 1.254, 21.075], [8.346, 2.237, 22.985], [3.096, 1.12, 23.276], [1.385, 5.362, 20.588], [1.346, 7.486, 22.984], [4.673, 10.21, 20.608], [10.095, 6.371, 23.276], [4.847, 3.705, 24.374], [0.286, 8.395, 14.622], [10.282, 4.672, 17.129], [0.272, 2.023, 16.345], [4.391, 1.48, 13.968], [4.998, 6.125, 18.635], [2.564, 1.87, 15.038], [8.88, 9.664, 14.212], [8.591, 9.903, 16.343], [0.286, 8.98, 20.37], [0.568, 9.421, 17.449], [4.974, 3.772, 20.422], [6.814, 8.475, 13.957], [5.047, 7.131, 15.583], [3.266, 8.121, 17.42], [3.081, 0.427, 17.401], [2.645, 8.244, 12.183], [2.418, 5.118, 12.476]]}, "notes_on_the_results": {"known_limit": "Where our DFT code holds a lanthanide's 4f shell in the core, it uses pslibrary's PAW files with an added f projector. That projector was set by agreement with VASP, so a repeat in VASP isn't wholly independent. "}, "run_times": ["melt and quench of 2 cells with the learned potential PET-MAD, 64 runs (161 atoms): 2,037 to 5,938 s each on 4 vCPUs (AMD EPYC, Intel Xeon).", "r²SCAN relaxation in our DFT code, 127 runs (161 atoms): 320 to 2,757 s each on 16 vCPUs (AMD EPYC, Intel Xeon).", "HSE06 single point in our DFT code, 4 runs (161 atoms): 553 to 1,303 s each on 16 vCPUs (AMD EPYC, Intel Xeon)."]}